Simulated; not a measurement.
{"formula": "La3Ga5HfO14", "space_group": "P321", "property": "band gap under pressure", "method": {"name": "r²SCAN, from cells of slightly less and more volume with the shape and atoms relaxed, at 0 K", "program": "dft", "known_error": "In our tests of r²SCAN on nine mostly stiff crystals without moments, the gap's dE/d ln V was on average 1.0 eV from the measured one and its dE/dP 7 meV per GPa, though a soft crystal's error per GPa can be many times that."}, "notes": ["The slopes leave out spin–orbit coupling, which can change them.", "The remaining notes are on the crystal's structure and ground state.", "The gap in r²SCAN is typically 20 to 30% too narrow, by our tests."], "values": {"gap_slope_with_pressure_meV_per_GPa": 39.9, "gap_slope_with_log_volume_eV": -5.38, "least_direct_gap_slope_with_log_volume_eV": -4.62, "hydrostatic_bulk_modulus_GPa": 135}, "structure": {"cell": {"a": 8.297, "c": 5.16}, "sites": [["La", "3e", 0.4264, 0, 0], ["Ga", "2d", "1/3", "2/3", 0.469], ["Ga", "3f", 0.7536, 0, 0.5], ["Hf", "1a", 0, 0, 0], ["O", "2d", "1/3", "2/3", 0.8185], ["O", "6g", 0.0829, 0.2281, 0.7568], ["O", "6g", 0.1469, 0.6879, 0.3034]], "relaxed_in": "r²SCAN", "starting_structure": "a calculated one from the Materials Project"}, "ground_state": {"method": "r²SCAN", "program": "dft", "energy_above_hull_meV_per_atom": 2, "band_gap_eV": 4.52, "band_gap_with_spin_orbit_eV": 4.51, "magnetic_order": "none"}, "notes_on_the_results": {"notes": ["With 2% less and more volume (steps of 0.02 in ln V), and the shape and atoms relaxed, the pressure changes by +2.81 and −2.57 GPa, which is a bulk modulus of 135 GPa. Each 1% of volume changes a by 0.40% and c by 0.21%.", "The r²SCAN gap changes by +107 meV when squeezed and by −108 meV when stretched, so dE/d ln V is −5.38 eV and dE/dP is 39.9 meV per GPa.", "The least direct gap changes by +92 meV when squeezed and by −93 meV when stretched, so its dE/d ln V is −4.62 eV and its dE/dP is 34.4 meV per GPa."]}, "run_times": {"this_property": ["r²SCAN relaxation in a fixed cell, 5 runs (23 atoms, 175 k-points): from 16 s (2 steps) to 30 s (5 steps) on 16 vCPUs (AMD EPYC), summing to 2.0 min.", "r²SCAN single point with band energies, 3 runs (23 atoms, 36 k-points, bands at 16 k-points): 23 to 26 s each on 4 vCPUs (AMD EPYC), summing to 74 s.", "Together these used 36 vCPU-minutes."]}}